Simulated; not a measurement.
{"property": "how strain changes a hop's barrier", "host": "zinc-blende ZnS", "formula": "ZnS", "defect": "Sn on a site of Zn paired with a vacancy of Zn", "symbol": "Sn_Zn–v_Zn", "method": "Plane-wave PAW DFT, in a supercell of 256 sites with one k-point away from Γ, Gaussian smearing of 0.01 eV and no symmetry, at 0 K and without vibrations, dispersion or spin–orbit coupling. The starts are the lowest form and the highest saddle of the lowest path for long-range travel that a search with elastic bands had found in r²SCAN, without strain and with an older build. That path keeps the vacancy within 5.3 Å of the guest. r²SCAN relaxed the atoms to 0.005 eV/Å without strain, and to 0.01 at each strain of the series. The saddle, to twice those forces, came from a minimum-mode search that tested its curvature and order once but not its ends, and was mostly followed by relaxations across that mode and our own Newton steps along it. HSE06 and PBEsol each moved the atoms again, without strain. Each method has its own lattice and elastic constants, and its cutoff's middle is 450 eV in r²SCAN, 390 eV in HSE06 and 390 eV in PBEsol. Each relaxed cell was searched for lower electronic states. A strained one starts from the unstrained structure and magnetic order, so another form may come lower under strain. Dipoles come from the stress less the perfect supercell's, averaged over the defect's own symmetry.", "known_error": "This kind missed its check against measurements. The main methods missed five measured migration volumes, all small, by 93% of their mean size on average. Only one was in a host with a gap, germanium, where r²SCAN has the right sign but over twice the size. No saddle's anisotropy was checked. A migration volume can depend on the supercell's size, mostly in oxides and Ge. In r²SCAN a larger supercell changed 13 of 77 migration volumes by over 10% and 0.5 Å³, with a median of 19% among those. Ten of them were among the 32 in oxides, and two among the five in Ge.", "definitions": "Strain and stress are positive in tension. The conventional cell's a lies along x and its b in the plane of x and y, and tensors are listed as xx, yy, zz, yz, xz and xy. The elastic dipole is minus the formation energy's slope in the strain, with the atoms' chemical potentials fixed. The relaxation volume is that energy's slope in the pressure, where 1 Å³ is 6.24 meV/GPa. It's the crystal's change of volume at a fixed number of sites. An atom's listed neighbours are only its nearest, and may leave out bonds that are over about a tenth longer. So these volumes and the series leave out the new site that a vacancy's atom may take elsewhere, which its formation volume and enthalpy would include. The barrier is the saddle's energy over the lowest form's, which needn't lie beside it, and leaves out the defect's formation. The migration dipole is the saddle's less the mean over the lowest form's orientations, and a positive migration volume means that pressure raises the barrier. Under biaxial strain the crystal is a film on the named plane with a free face, and under uniaxial stress a bar along the named direction with free sides, both by linear elasticity. Slopes are for the printed orientation under each equivalent plane or direction. The series takes at each sign the one that lowers the energy most, as if the defect could turn, and does so for the form and the saddle separately, so it gives the easiest copy of this hop, which needn't be enough for long-range travel. The barrier's slopes hold only while a strain splits the lowest form's orientations by less than kT.", "notes": ["Another saddle on the path lay within 0.15 eV of this one, and could become the highest under strain.", "This charge needn't be the stable one at a given Fermi level."], "host_crystal": {"space_group": "F-43m", "a_b_c_Å": {"r²SCAN": [5.39, 5.39, 5.39], "HSE06": [5.425, 5.425, 5.425], "PBEsol": [5.357, 5.357, 5.357]}, "volume_per_atom_Å3": {"r²SCAN": 19.58, "HSE06": 19.96, "PBEsol": 19.21}, "bulk_modulus_GPa": {"r²SCAN": 79, "HSE06": 75, "PBEsol": 79}, "elastic_constants_in_r²SCAN_GPa": {"C11": 107, "C12": 64, "C44": 50}, "band_gap_eV": {"r²SCAN": 2.71, "HSE06": 3.28, "PBEsol": 2.09}, "gap_under_pressure_meV_per_GPa": {"r²SCAN": 58.5, "HSE06": 63.2, "PBEsol": 54.6}}, "lowest_form": {"charge": 0, "net_spin_μB": 0, "structure_in_r²SCAN": {"point_group_within_0.04_Å": "m", "in_words": "One Sn has 4 S at 2.37 to 2.45 Å, and lies on a site of Zn, which in the perfect crystal has 4 neighbours at a mean 2.33 Å. A site of Zn, which in the perfect crystal has 4 neighbours at a mean 2.33 Å, is empty, with 4 S at 2.22 to 2.24 Å from its middle.", "nearest_atoms_Å": ["Sn 1.32 -1.32 -0.02", "S -0.07 0.07 -1.34", "S -2.61 0.03 1.31", "S -0.03 2.61 1.31", "S -2.60 2.60 -1.28", "S -0.02 -2.76 1.42", "S 2.76 0.02 1.42", "S 2.77 -2.77 -1.36"]}, "Bader_charges_and_volumes_in_r²SCAN": "Sn +1.60 e and 18.3 Å³; the perfect host's S -0.97 e and 26.1 Å³; the perfect host's Zn +0.97 e and 13.1 Å³", "elastic_dipole_eV": {"r²SCAN": [1.6, 1.6, 1.8, -0.1, 0.1, 0.1], "HSE06": [1.8, 1.8, 1.8, -0.1, 0.1, -0.1], "PBEsol": [0.4, 0.4, 0.7, -0.2, 0.2, 0.2]}, "relaxation_volume_Å3": {"r²SCAN": 3.4, "HSE06": 3.8, "PBEsol": 1.0}}, "saddle": {"charge": 0, "net_spin_μB": 0, "structure_in_r²SCAN": {"point_group_within_0.04_Å": "m", "in_words": "One Sn has 4 S at 2.39 to 2.46 Å, and lies on a site of Zn, which in the perfect crystal has 4 neighbours at a mean 2.33 Å. One Zn lies between the sites, with 1 S at 2.14 Å and 2 S at 2.36 Å. A site of Zn, which in the perfect crystal has 4 neighbours at a mean 2.33 Å, is empty, with 4 S at 2.21 to 2.52 Å from its middle. A second has the same distances. The host's other largest moves are Zn by 0.31 Å.", "nearest_atoms_Å": ["Sn 1.18 -1.94 -1.18", "Zn -0.76 0.41 0.76", "S -0.21 2.41 0.21", "S 2.41 2.05 2.83", "S -2.83 2.05 -2.41", "S -0.27 -0.53 -2.44", "S 2.44 -0.53 0.27", "S -0.31 -0.62 2.83", "S -2.83 -0.62 0.31", "S 2.56 -3.39 -2.56", "S -0.25 -3.37 0.25", "Zn -1.75 -2.08 1.75"]}, "Bader_charges_and_volumes_in_r²SCAN": "Sn +1.57 e and 18.1 Å³; Zn +0.97 e and 13.7 Å³", "elastic_dipole_eV": {"r²SCAN": [2.5, 6.3, 2.5, 0.2, -2.2, -0.2], "HSE06": [2.8, 6.7, 2.8, 0.3, -2.2, -0.3], "PBEsol": [1.1, 4.8, 1.1, 0.0, -2.1, 0.0]}, "relaxation_volume_Å3": {"r²SCAN": 7.7, "HSE06": 8.7, "PBEsol": 4.7}}, "hop": {"largest_moves_between_its_ends": "Zn by (-2.6, 0.0, -2.6) Å", "barrier_eV": {"r²SCAN": 1.34, "HSE06": 1.32, "PBEsol": 1.34}, "migration_dipole_eV": {"r²SCAN": [0.9, 4.7, 0.9, 0.2, -2.2, -0.2], "HSE06": [1.0, 4.9, 1.0, 0.3, -2.2, -0.3], "PBEsol": [0.6, 4.3, 0.6, 0.0, -2.1, 0.0]}, "migration_volume_Å3": {"r²SCAN": 4.3, "HSE06": 4.9, "PBEsol": 3.7}, "slopes_of_the_barrier": {"meV_per_%_of_biaxial_strain": {"(0 0 1), (1 0 0)": {"r²SCAN": -45, "HSE06": -47, "PBEsol": -42}, "(0 1 0)": {"r²SCAN": 38, "HSE06": 37, "PBEsol": 40}}, "meV_per_%_of_strain_under_uniaxial_stress": {"[1 1 0], [0 1 -1]": {"r²SCAN": -21, "HSE06": -21, "PBEsol": -22}, "[1 -1 0], [0 1 1]": {"r²SCAN": -25, "HSE06": -27, "PBEsol": -21}, "[1 0 -1]": {"r²SCAN": -2, "HSE06": -3, "PBEsol": 0}, "[1 0 1]": {"r²SCAN": 41, "HSE06": 41, "PBEsol": 41}}}, "classical_rates_with_an_assumed_prefactor_of_1e13_per_s": {"at_400_°C": {"log10_of_hops_per_s": {"r²SCAN": 3.0, "HSE06": 3.1, "PBEsol": 3.0}, "factor_at_1_GPa_of_pressure": {"r²SCAN": 0.63, "HSE06": 0.59, "PBEsol": 0.67}, "range_of_the_methods_in_decades": 0.2}}}, "agreement_of_the_methods": "Each of the defect's volumes and slopes has 3 methods. Of the 8 that aren't close to zero, they agree on every sign, and their range is a median 17% of the largest size.", "series_in_r²SCAN": {"hydrostatic_pressure": {"volume_change_%": [-1.5, 0.0, 1.5], "pressure_GPa": [1.22, 0.0, -1.14], "lowest_form": {"change_in_formation_energy_meV": [18, 0, -32], "mean_distance_from_Sn_to_its_4_nearest_S_Å": [2.416, 2.422, 2.428], "mean_distance_from_an_empty_site_of_Zn_to_its_neighbours_Å": [2.196, 2.233, 2.273]}, "saddle": {"change_in_formation_energy_meV": [48, 0, -65], "mean_distance_from_Sn_to_its_4_nearest_S_Å": [2.412, 2.418, 2.424], "mean_distance_from_an_empty_site_of_Zn_to_its_neighbours_less_any_that_has_left_its_site_Å": [2.306, 2.337, 2.367]}, "barrier_eV": [1.369, 1.339, 1.306]}, "biaxial_strain_on_(0 0 1)_unless_another_is_named": {"strain_%": [-2.0, -1.0, 0.0, 1.0, 2.0], "stress_GPa": [-2.03, -0.98, 0.0, 0.92, 1.78], "volume_change_per_unit_strain": 0.8, "lowest_form": {"plane": ["(0 0 1)", "(0 0 1)", null, "(0 1 0)", "(0 1 0)"], "change_in_formation_energy_meV": [-1, 5, 0, -20, -50], "mean_distance_from_Sn_to_its_4_nearest_S_Å": [2.418, 2.42, 2.422, 2.426, 2.43], "mean_distance_from_an_empty_site_of_Zn_to_its_neighbours_Å": [2.194, 2.213, 2.233, 2.256, 2.277]}, "saddle": {"plane": ["(0 1 0)", "(0 1 0)", null, "(0 0 1)", "(0 0 1)"], "change_in_formation_energy_meV": [-82, -33, 0, -67, -150], "mean_distance_from_Sn_to_its_4_nearest_S_Å": [2.41, 2.414, 2.418, 2.421, 2.423], "mean_distance_from_an_empty_site_of_Zn_to_its_neighbours_less_any_that_has_left_its_site_Å": [2.302, 2.319, 2.337, 2.354, 2.37]}, "barrier_eV": [1.258, 1.301, 1.339, 1.292, 1.239]}, "uniaxial_stress_along_[1 1 0]_unless_another_is_named": {"strain_%": [-1.0, 0.0, 1.0], "stress_GPa": [-0.99, 0.0, 0.96], "volume_change_per_unit_strain": 0.41, "lowest_form": {"direction": ["[1 -1 0]", null, "[0 1 -1]"], "change_in_formation_energy_meV": [2, 0, -12], "mean_distance_from_Sn_to_its_4_nearest_S_Å": [2.422, 2.422, 2.425], "mean_distance_from_an_empty_site_of_Zn_to_its_neighbours_Å": [2.223, 2.233, 2.245]}, "saddle": {"direction": ["[1 0 1]", null, "[1 -1 0]"], "change_in_formation_energy_meV": [-38, 0, -37], "mean_distance_from_Sn_to_its_4_nearest_S_Å": [2.416, 2.418, 2.419], "mean_distance_from_an_empty_site_of_Zn_to_its_neighbours_less_any_that_has_left_its_site_Å": [2.328, 2.337, 2.348]}, "barrier_eV": [1.3, 1.339, 1.314]}}, "run_times": ["r²SCAN relaxation and search for lower states of the perfect supercell, in the DFT code (256 atoms): 191 s on 32 vCPUs (AMD EPYC).", "r²SCAN relaxation and search for lower states, in the DFT code (255 atoms): 274 s on 32 vCPUs (AMD EPYC 9755).", "r²SCAN relaxations and searches for lower states under strain of the perfect supercell, in the DFT code, 6 runs (256 atoms): 303 to 923 s each on 32 vCPUs (AMD EPYC, AMD EPYC 9755, Intel Xeon).", "r²SCAN relaxations and searches for lower states under strain, in the DFT code (255 atoms): 1,791 s on 32 vCPUs (AMD EPYC 9755).", "r²SCAN saddle search and search for lower states, in the DFT code (255 atoms): 1,092 s on 32 vCPUs (AMD EPYC 9755).", "r²SCAN saddle searches and searches for lower states under strain, in the DFT code (255 atoms): 2,104 s on 32 vCPUs (AMD EPYC 9755).", "HSE06 relaxation and search for lower states of the perfect supercell, in the DFT code (256 atoms): 50 s on one H200.", "HSE06 relaxation and search for lower states, in the DFT code (255 atoms): 55 s on one H100.", "HSE06 saddle search and search for lower states, in the DFT code (255 atoms): 57 s on one H100.", "PBEsol relaxation and search for lower states of the perfect supercell, in the DFT code (256 atoms): 278 s on 16 vCPUs (Intel Xeon).", "PBEsol relaxation and search for lower states, in the DFT code (255 atoms): 241 s on 16 vCPUs (Intel Xeon 6975P-C).", "PBEsol saddle search and search for lower states, in the DFT code (255 atoms): 252 s on 16 vCPUs (Intel Xeon 6975P-C)."]}